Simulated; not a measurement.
{"property": "migration barrier of a dopant or an impurity", "host": "GeO2", "host_structure": "α-quartz", "guest": "Sn", "defect": "interstitial Sn", "charge": 2, "unpaired_electrons": 0, "choice_of_charge": "A rough first look in r²SCAN tried the charges +4, +2 and 0. This one was taken as the lowest of those over part of the gap. It needn't be the stable one at a given Fermi level.", "definition": "The highest point of the lowest path that was found on which the guest can travel without end in at least one direction, counted from the defect's lowest form (a form is a relaxed local minimum), at a fixed charge and spin. As for diffusion in equilibrium, the path needn't pass through that form, though a guest that starts there has to get out of it first. The guest may take a host atom's site while that atom stays beside it (within 3.3 Å for the lowest form, unless the path has a lower one, and about 4.7 Å on the way, or 0.3 Å more in the larger cell). It leaves out the energy to form the defect, and any trapping at others.", "method": "Plane-wave PAW DFT in our DFT code, on the host's r²SCAN lattice, with the supercell fixed and all atoms free. Forms were relaxed from many starts and joined by climbing-image elastic bands, in r²SCAN at 420 eV, in 72 sites with one mean-value k-point. The search then went on from its low forms and hops in 243 sites with the Γ point. In all it took 88 relaxations and 57 bands in r²SCAN. r²SCAN's barrier is from single points on the deciding structures, at 520 eV with one mean-value k-point. HSE06's adds to each of those the change from r²SCAN to HSE06 in the 72-site cell, where both relaxed the forms and the bands. HSE06 had no search of its own. The barrier has no spin polarisation. Single points at 420 eV, with the searches' k-points, then tested the lowest form and the highest saddle against r²SCAN's triplet and, if that lay under 2.5 eV above, against a start with opposite spins. Warnings about magnetism can come from those. A charged cell has a uniform background, and no correction, which would nearly cancel in a barrier. There is no zero-point, thermal, spin–orbit or added dispersion term.", "known_errors": "Against measured barriers of interstitials, r²SCAN missed 13 in covalent semiconductors, mostly silicon, by 0.11 eV on average (at worst 0.75 too low); 5 of H, Li and He in TiO₂, SnO₂ and In₂O₃ by 0.42 eV on average (at worst 1.15 too low); and 10 loosely measured ones, most in nitrides, by 0.43 eV on average (at worst 1.15 too low). HSE06 did about as well. None was of a halogen or in HfO₂, ZrO₂ or Al₂O₃, and a measured barrier can include trapping or be along a harder direction. The search can miss a lower form or path. A second one, with other random starts and twice the effort, moved 3 of 97 barriers by over 0.1 eV. VASP, on the same structures, came within 0.02 eV of 18 r²SCAN barriers of closed-shell defects in hosts with a gap, on average, and 0.11 at worst.", "migration_barrier_eV": {"r2SCAN": 0.17, "HSE06": 0.19}, "r2SCAN_barrier_is_for_travel": "along [0 0 1]", "directions": {"about": "These are r²SCAN's as relaxed, and those by extent count from form A. Directions and planes are in the conventional cell, and stand for their equivalents, which together may span more dimensions than one path does. All but the lowest had a lighter search, and so are upper bounds.", "r2SCAN_barriers_by_extent_of_travel_eV": {"along [0 0 1]": 0.17, "in all three dimensions": 1.39}}, "path": {"about": "Structures and energies here are r²SCAN's as relaxed, before the final single points, and energies count from form A. A letter stands for all of a form's copies by symmetry, and a hop may be taken either way. Up to five of the lowest forms are listed, with those on the path. Other atoms than those named may lie well off their sites.", "forms": {"A": {"r2SCAN_energy_eV": 0.0, "is": "Sn between the sites. Nearest to the guest are 2 O at 2.31 Å and 4 O at 2.56 to 2.59 Å."}, "B": {"r2SCAN_energy_eV": 0.25, "is": "Sn between the sites. Nearest to the guest are 1 O at 2.05 Å and 3 O at 2.38 to 2.46 Å."}, "C": {"r2SCAN_energy_eV": 0.42, "is": "Sn between the sites. Nearest to the guest are 1 O at 1.99 Å."}, "D": {"r2SCAN_energy_eV": 0.85, "is": "Sn between the sites. Nearest to the guest are 1 O at 1.98 Å and 1 O at 2.26 Å."}, "E": {"r2SCAN_energy_eV": 1.03, "is": "Sn between the sites. Nearest to the guest are 1 O at 2.07 Å and 3 O at 2.27 to 2.39 Å."}}, "hops": [{"hop": 1, "between": ["A", "A"], "largest_moves": "Sn by 2.0 Å", "r2SCAN_energies_along_it_eV": [0.0, 0.12, 0.17, 0.16, 0.03, 0.0], "is_the_highest": true}], "a_sequence_of_hops_that_repeats": [1], "at_the_highest_saddle": "Nearest to the guest are 2 O at 2.22 Å and 2 O at 2.47 Å."}, "r2SCAN_as_relaxed_by_sites_in_the_supercell_eV": {"72": 0.12, "243": 0.17, "72, for the larger cell's form and saddle": 0.12}, "structures": {"about": "The cells are the host's r²SCAN ones. The atoms are those within 4.5 Å of the guest, in Å from it, as r²SCAN relaxed them. The saddle needn't lie beside the lowest form.", "space_group": "P3_121 (152)", "conventional_cell_ang": [[4.986, 0.0, 0.0], [-2.493, 4.318, 0.0], [0.0, 0.0, 5.677]], "supercell_ang": [[-7.48, 12.955, 0.0], [-7.48, -12.955, 0.0], [0.0, 8.637, 17.032]], "lowest_form": ["Sn 0.00 0.00 0.00", "O 1.97 1.14 0.40", "O -1.97 -1.13 -0.40", "O 1.59 -1.40 1.42", "O 0.42 -2.08 -1.43", "O -1.53 0.02 2.09", "O 0.75 1.33 -2.09", "O -0.87 2.51 1.35", "O -1.74 2.01 -1.35", "Ge 2.90 -0.27 0.99", "Ge -1.22 -2.65 -0.99", "Ge -2.88 -0.48 1.01", "Ge 1.85 2.25 -1.02", "Ge -0.94 1.55 2.83", "Ge -0.87 1.58 -2.83", "O 0.70 1.25 3.34", "O -1.44 0.02 -3.34", "O -1.18 -3.56 0.46", "O 3.68 -0.76 -0.46", "O 1.10 3.67 -0.42", "O -3.73 0.89 0.41", "Ge 0.03 3.97 0.96", "Ge -3.45 1.96 -0.96", "Ge 1.61 -2.61 2.77", "Ge 1.45 -2.70 -2.78", "O 3.76 0.06 2.43", "O -1.93 -3.23 -2.44"], "highest_saddle": ["Sn 0.00 0.00 0.00", "O 1.76 1.24 -0.53", "O 1.76 -1.24 0.53", "O -2.01 -0.52 -1.34", "O -2.01 0.52 1.34", "O 0.36 1.63 2.37", "O 0.36 -1.63 -2.37", "Ge 2.97 0.00 0.00", "Ge -3.10 0.00 0.00", "Ge -1.30 2.04 1.95", "Ge -1.30 -2.04 -1.95", "O -1.20 2.94 0.46", "O -1.20 -2.94 -0.46", "O 0.51 -1.56 3.02", "O 0.51 1.56 -3.02", "Ge 1.57 2.41 -1.92", "Ge 1.57 -2.41 1.92", "O -1.97 2.52 -2.31", "O -1.97 -2.52 2.31", "O 3.71 0.41 1.48", "O 3.71 -0.41 -1.48", "O 0.89 3.86 -1.29", "O 0.89 -3.86 1.29", "O -4.01 1.34 -0.58", "O -4.01 -1.34 0.58", "Ge -1.09 1.90 -3.70", "Ge -1.09 -1.90 3.70", "Ge -0.19 4.31 0.02", "Ge -0.19 -4.31 -0.02"]}, "warnings_in_any_run_including_those_set_aside": {"cutoff_below_recommended": "The cutoff of 420 eV is below the recommended 500 eV.", "neb_end_point": "The last end point is at least 0.871 eV higher than another geometry on the same side of the energy maximum, so the barrier from this end point is underestimated."}, "run_times": ["a first look at one charge, with several r²SCAN relaxations side by side, in our DFT code (73 atoms): 147 s on 16 vCPUs (AMD EPYC).", "a stretch of the search, which is many r²SCAN relaxations and elastic bands, in our DFT code, 2 runs (73 to 244 atoms): 2,008 to 4,385 s each on 16 vCPUs (AMD EPYC).", "r²SCAN single point, in our DFT code, 2 runs (73 atoms): 18 to 22 s each on 16 vCPUs (AMD EPYC).", "r²SCAN single point, at the higher cutoff and on the finer mesh, in our DFT code, 2 runs (244 atoms): 69 to 81 s each on 16 vCPUs (AMD EPYC).", "relaxations in r²SCAN and then in HSE06, in our DFT code (73 atoms): 72 s on 16 vCPUs (AMD EPYC).", "elastic bands in r²SCAN and then in HSE06, with their ends' relaxations, in our DFT code (73 atoms): 284 s on 16 vCPUs (AMD EPYC).", "HSE06 single point, in our DFT code (73 atoms): 50 s on 16 vCPUs (AMD EPYC).", "r²SCAN single points that test a closed shell against spin-polarised states, in our DFT code, 3 runs (73 to 244 atoms): 41 to 270 s each on 16 vCPUs (AMD EPYC)."]}